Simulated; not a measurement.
{"formula": "Ca2Cu2Al3", "space_group": "C2/m", "property": "relaxed structure and formation energy", "method": {"name": "r²SCAN", "program": "dft", "known_error": "On alloys and other crystals with few anions or none in our tests, it missed measured formation enthalpies by 0.05 eV per atom and volumes by 1.5% on average. Its competing phases and elements may have used any of our builds. Put on one zero, their energies agreed within 0.13 meV per atom in nine of ten, but about one magnetic run in fifty ended in another state."}, "notes": ["A learned potential took the relaxation's first steps, and DFT finished it. No distortion of lower symmetry was looked for, except any that an order of spins or orbitals brings, so the crystal may be unstable against one.", "The hull is built from a list of measured and predicted phases of these elements, in the same method. Most of those were relaxed by a learned potential and then loosely by DFT, which in a few left the potential's cell as it was.", "In our tests the cohesive energies of 22 transition metals missed by 0.4 eV per atom on average, and a compound carries its elements' errors in proportion.", "The states at the Fermi level are averaged over about 0.1 eV.", "A label such as Al1 counts that element's sites, in the structure's order.", "The formation energy is relative to fcc Ca, fcc Cu and fcc Al.", "Our list of phases has no other structure of this formula, so none was compared."], "values": {"formation_energy_eV_per_atom": -0.317, "energy_above_hull_meV_per_atom": 16, "cohesive_energy_eV_per_atom": 3.56, "band_gap_eV": 0.0, "states_at_fermi_level_per_eV_per_atom": 0.4, "unenhanced_sommerfeld_coefficient_mJ_per_K2_per_mol_of_atoms": 0.95, "density_g_per_cm3": 3.49, "volume_Å3_per_atom": 19.61, "magnetic_order": "none", "dimensions_of_bonding": 3, "is_polar": false, "nearest_neighbours_Å": {"Cu–Al": 2.48, "Ca–Cu": 2.94}, "neighbours": {"Ca": "4 Cu (1 at 2.94, 1 at 3.18 and 2 at 3.19 Å), 8 Al at 3.24 to 3.43 Å and 3 Ca (1 at 3.48 and 2 at 3.59 Å)", "Cu": "5 Al (1 at 2.48, 2 at 2.49 and 2 at 2.60 Å), 1 Cu at 2.78 Å and 4 Ca (1 at 2.94, 1 at 3.18 and 2 at 3.19 Å)", "Al1": "4 Cu at 2.49 Å, 2 Al at 2.70 Å and 6 Ca (2 at 3.34 and 4 at 3.43 Å) [icosahedron]", "Al2": "3 Cu (1 at 2.48 and 2 at 2.60 Å), 3 Al (1 at 2.70 and 2 at 2.78 Å) and 5 Ca (2 at 3.24, 1 at 3.30 and 2 at 3.35 Å)"}, "lowest_mixture_of_other_formulas": [{"formula": "CaCuAl2", "space_group": "Cmcm", "share_of_atoms": 0.737, "formation_energy_eV_per_atom": -0.362, "structure_is_by_analogy": true}, {"formula": "Ca3Cu4Al2", "space_group": "C2/m", "share_of_atoms": 0.229, "formation_energy_eV_per_atom": -0.261, "structure_is_from": "Alexandria"}, {"formula": "Ca8Al3", "space_group": "P-1", "share_of_atoms": 0.035, "formation_energy_eV_per_atom": -0.185, "structure_is_from": "the Materials Project"}], "energy_above_that_mixture_meV_per_atom": 16}, "structure": {"cell": {"a": 10.71, "b": 4.137, "c": 7.231, "beta": 121.03}, "sites": [["Ca", "4i", 0.3623, 0, 0.2297], ["Cu", "4i", 0.3735, 0, 0.7982], ["Al", "2a", 0, 0, 0], ["Al", "4i", 0.1491, 0, 0.4351]], "relaxed_in": "r²SCAN", "before_relaxation": {"source": "a calculated one from the Alexandria database", "space_group": "C2/m", "cell": {"a": 10.768, "b": 4.153, "c": 7.264, "beta": 120.74}, "sites": [["Ca", "4i", 0.3615, 0, 0.2289], ["Cu", "4i", 0.3719, 0, 0.7968], ["Al", "2a", 0, 0, 0], ["Al", "4i", 0.1458, 0, 0.4367]]}}, "notes_on_the_results": {"notes": ["The relaxed crystal is itself among the listed phases, one from Alexandria.", "No lower state came from starting with parallel or opposed spins."]}, "run_times": {"relaxation_and_ground_state": ["The learned potential PET-MAD, first guess at the structure, which DFT may not use (7 atoms): 17 s on 4 vCPUs (AMD EPYC).", "r²SCAN single point, 7 runs (7 atoms): from 9 s (240 k-points, light settings) to 32 s (240 k-points, spin-polarised, light settings) on 4 vCPUs (AMD EPYC), summing to 2.1 min.", "r²SCAN single point, 5 runs: from 10 s (7 atoms, 672 k-points) to 15 s (14 atoms, 120 k-points, spin-polarised, light settings) on 16 vCPUs (AMD EPYC), summing to 63 s.", "r²SCAN relaxation, 2 runs (7 atoms): 8 s (288 k-points, 6 steps) and 13 s (672 k-points, 4 steps) on 16 vCPUs (AMD EPYC).", "r²SCAN single point with band energies (7 atoms, 360 k-points, bands at 418 k-points): 6 s on 16 vCPUs (AMD EPYC).", "Together these used 34 vCPU-minutes."]}}